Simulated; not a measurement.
{"what": "The least recoil energy that knocks C off a surface, as in sputtering and in the ion step of plasma atomic layer etching", "surface": "bare TaC(100)", "kick": "It's given to the C atom, along the outward normal.", "series": "Other records change the material, its ending, the modifier, its coverage, the kicked atoms or the angle.", "method": "Born–Oppenheimer molecular dynamics in plane-wave PAW DFT, with r²SCAN in VASP, a cutoff of 400 eV and no dipole correction. It has a shifted 2×2 mesh, Gaussian smearing of 0.2 eV, whose free energy it follows, and the PAW files C and Ta_pv.", "search": "The kicked atoms are given one common velocity, and the rest start still, at 0 K. Velocity Verlet moves them on VASP's forces, with no thermostat and a time step that keeps each move under about 0.1 Å. As bonds stretch, the electrons are solved again from spin-polarised starts, and a lower state is taken. A trial near the threshold then goes back to about where that state became the lower. The energy that it still gains is added to the outward motion of the kicked atoms and their ligands. A trial ends once the leading atom has turned back, or has come clear, with whatever it carries, by 2.5 Å more than the covalent radii's sum and at least 4 Å, or by 0.8 Å less once it's over the whole slab and pulled by under 0.2 eV/Å. One that does neither in 1.6 ps or 700 steps, or that nears the slab's next image, counts as not leaving. One that is clear counts as leaving if it has energy to spare. That is its kinetic energy along the normal, less the binding that remains and the numerical drift of the total energy, of which a hot molecule, or one with atoms that weren't kicked, is charged only its rise's share. The binding comes from the slab and the fragment calculated apart, each neutral and as it stands. Kicks are tried until one that takes it off and one that doesn't lie within 6%. That assumes that a stronger kick never does less, which can fail where the atom runs into others or can take them with it. Where that seemed likely, a weaker kick was tried too.", "limits": "This is one site and one direction, and counts only the first flight. What leaves is taken to be neutral, and the electrons stay in their lowest state that was found. Their total spin is free to change, which a real flight may be too quick for, and would then cost more. There are no vibrations, which would spread the threshold, and no spin–orbit coupling, which would lower it for a heavy open-shell atom. It isn't the ion energy at which sputtering begins, since an ion passes on only part of its energy, and that has to be turned outwards.", "check_against_measurements": "Three thresholds in r²SCAN were checked against electron-beam damage. A threshold's largest part is the energy to free an atom, which was checked by 24 elements' cohesive energies, without zero-point or spin–orbit terms. In r²SCAN those are a mean of 0.36 eV (6%) off, and the differences between elements 0.51 eV (25%), of which 94% have the right sign. The three thresholds meet the marks that were set beforehand, and those differences miss theirs, of 20%. Neither check has a surface of this sort, so it's unchecked.", "slab": "Ta₃₂C₃₂, over 79 Å². The slab was cut from the bulk crystal, with 4 atomic layers. The lowest 2 are held at the bulk's places. Its lattice is r²SCAN+rVV10's, from our DFT code. Its free atoms were relaxed in r²SCAN in VASP, to a largest force of 0.01 eV/Å.", "threshold_in_r²SCAN": {"eV": 8.96, "between_eV": [8.773, 9.255], "found": "where the spare energy vanishes, by interpolation", "the_C_leaves_just_above_it_as": "C", "ratio_to_the_frozen_removal_energy": 1.02}, "the_kicked_atoms": {"about": "In r²SCAN, before the kick. Bonds are judged by distance, up to 1.25 times the covalent radii's sum, but none is counted between a compound's cations, and only one for an H on a non-metal. Bader's charges scatter by about 0.1 e between like atoms.", "kicked_mass_Da": 12.0, "depth_of_the_C_under_the_highest_atom_Å": 0.0, "bonds_to_the_rest_Å": {"C–Ta": [2.23, 2.23, 2.23, 2.23, 2.31]}, "Bader_charges_e": {"the_kicked_C": -1.82, "mean_of_the_atoms_that_hold_it": {"Ta": 1.86}}}, "frozen_removal_energy": {"about": "The energy to take the kicked atoms far away with every atom frozen, theirs and the slab's, as single points on the r²SCAN structure. The slab and the free atoms are each neutral, and each the lowest that a few starting spins led to. The other methods start from r²SCAN's electronic states, and only rVV10 has long-range dispersion. Nothing relaxes, so it's more than a desorption energy.", "eV": {"r²SCAN": 8.83, "r²SCAN+rVV10": 8.96, "PBEsol": 9.48, "RPBE": 8.32}, "the_methods": "agree that it costs energy", "spread_eV": 1.15, "spread_%_of_r²SCAN's": 13.1, "moments_in_r²SCAN_μB": {"free C": 2, "the slab that is left": 0.05}}, "trials_in_r²SCAN": [{"kick_eV": 8.773, "outcome": "C comes clear, but would fall back", "after_fs": 94, "steps_calculated": 56, "highest_rise_Å": 4.23, "kinetic_energy_along_the_normal_eV": 0.16, "binding_that_remains_eV": 0.36, "spare_eV": -0.19, "gained_by_changes_of_spin_state_eV": 0.02, "drift_of_the_total_energy_%_of_the_kick": -0.1}, {"kick_eV": 9.255, "outcome": "C leaves", "after_fs": 74, "steps_calculated": 51, "highest_rise_Å": 4.33, "kinetic_energy_along_the_normal_eV": 0.62, "binding_that_remains_eV": 0.32, "spare_eV": 0.31, "gained_by_changes_of_spin_state_eV": 0.02, "drift_of_the_total_energy_%_of_the_kick": -0.1}, {"kick_eV": 12.66, "outcome": "C leaves", "after_fs": 42, "steps_calculated": 50, "highest_rise_Å": 4.29, "kinetic_energy_along_the_normal_eV": 4.07, "binding_that_remains_eV": 0.34, "spare_eV": 3.72, "gained_by_changes_of_spin_state_eV": 0.03, "drift_of_the_total_energy_%_of_the_kick": 0.0}], "the_slowest_flight_that_left": {"about": "In r²SCAN, after the kick of 9.255 eV. The rise, the kinetic energy and the pull are along the normal, for the centre of mass of the kicked atoms with any ligands that hung on them, less any that have broken away. Their moment is that within the PAW spheres, which hold only part of it.", "columns": ["fs", "rise_Å", "kinetic_energy_eV", "the_cell's_potential_energy_eV", "pull_back_eV_per_Å", "moment_μB"], "rows": [[4.48, 0.54, 8.46, 0.79, 2.7, 0.0], [9.33, 1.07, 6.59, 2.65, 4.06, 0.0], [13.99, 1.52, 4.74, 4.47, 4.21, 0.0], [20.88, 2.04, 2.89, 6.27, 2.44, 0.8], [29.58, 2.57, 1.88, 7.22, 1.51, 1.0], [38.38, 3.02, 1.32, 7.71, 1.05, 1.05], [51.16, 3.55, 0.89, 7.97, 0.58, 1.07], [66.25, 4.08, 0.68, 8.01, 0.29, 1.07]], "hardest_pull_eV_per_Å": 4.25, "at_a_rise_of_Å": 1.43, "as_C_comes_clear": {"angle_from_the_normal_deg": 0, "kinetic_energy_of_its_sideways_motion_eV": 0.0, "kinetic_energy_of_the_slab_eV": 0.63, "largest_move_of_an_atom_of_the_slab_Å": 0.12}}, "least_energy_of_a_particle_that_could_give_the_kick": {"about": "By the kinematics of one elastic head-on collision, from the r²SCAN threshold. They hold only for one direct hit from behind the atom, as by an electron that has crossed a thin foil, and aren't thresholds for a plasma's ions.", "an_ion_eV": {"He": 11.9, "Ne": 9.58, "Ar": 12.6, "Kr": 20.4, "Xe": 29.2}, "an_electron_keV": 46.9}, "tests_of_the_method": {"The frozen removal energy in r²SCAN on a shifted 4×4 mesh": {"eV": 8.83, "difference_eV": 0.0, "difference_%": 0.0}}, "structure": {"about": "In Å, with atoms counted from 0.", "cell": [[8.907, 0.0, 0.0], [0.0, 8.907, 0.0], [0.0, 0.0, 20.7]], "symbols": ["Ta", "Ta", "Ta", "Ta", "Ta", "Ta", "Ta", "Ta", "C", "C", "C", "C", "C", "C", "C", "C", "Ta", "Ta", "Ta", "Ta", "Ta", "Ta", "Ta", "Ta", "C", "C", "C", "C", "C", "C", "C", "C", "Ta", "Ta", "Ta", "Ta", "Ta", "Ta", "Ta", "Ta", "C", "C", "C", "C", "C", "C", "C", "C", "Ta", "Ta", "Ta", "Ta", "Ta", "Ta", "Ta", "Ta", "C", "C", "C", "C", "C", "C", "C", "C"], "positions": [[2.227, 4.454, 2.0], [4.454, 6.68, 2.0], [2.227, 0.0, 2.0], [4.454, 2.227, 2.0], [6.68, 4.454, 2.0], [0.0, 6.68, 2.0], [6.68, 0.0, 2.0], [0.0, 2.227, 2.0], [4.454, 4.454, 2.0], [6.68, 6.68, 2.0], [4.454, 0.0, 2.0], [6.68, 2.227, 2.0], [0.0, 4.454, 2.0], [2.227, 6.68, 2.0], [0.0, 0.0, 2.0], [2.227, 2.227, 2.0], [4.454, 4.454, 4.227], [6.68, 6.68, 4.227], [4.454, 0.0, 4.227], [6.68, 2.227, 4.227], [0.0, 4.454, 4.227], [2.227, 6.68, 4.227], [0.0, 0.0, 4.227], [2.227, 2.227, 4.227], [6.68, 4.454, 4.227], [0.0, 6.68, 4.227], [6.68, 0.0, 4.227], [0.0, 2.227, 4.227], [2.227, 4.454, 4.227], [4.454, 6.68, 4.227], [2.227, 0.0, 4.227], [4.454, 2.227, 4.227], [6.681, 4.454, 6.479], [0.0, 6.68, 6.479], [6.681, 0.0, 6.479], [0.0, 2.227, 6.479], [2.227, 4.454, 6.479], [4.454, 6.68, 6.479], [2.227, 0.0, 6.479], [4.454, 2.227, 6.479], [0.0, 4.454, 6.49], [2.227, 6.68, 6.49], [0.0, 0.0, 6.49], [2.227, 2.227, 6.49], [4.454, 4.454, 6.49], [6.68, 6.68, 6.49], [4.454, 0.0, 6.49], [6.68, 2.227, 6.49], [0.0, 4.454, 8.605], [2.227, 6.681, 8.605], [0.0, 0.0, 8.605], [2.227, 2.227, 8.605], [4.454, 4.454, 8.605], [6.681, 6.681, 8.605], [4.454, 0.0, 8.605], [6.681, 2.227, 8.605], [2.227, 4.454, 8.785], [4.454, 6.681, 8.785], [2.227, 0.0, 8.785], [4.454, 2.227, 8.785], [6.681, 4.454, 8.785], [0.0, 6.681, 8.784], [6.681, 0.0, 8.785], [0.0, 2.227, 8.785]], "held_atoms": [0, 1, 2, 3, 4, 5, 6, 7, 8, 9, 10, 11, 12, 13, 14, 15, 16, 17, 18, 19, 20, 21, 22, 23, 24, 25, 26, 27, 28, 29, 30, 31], "kicked_atoms": [56], "direction_of_the_kick": [0, 0, 1], "moves_of_over_0.2_Å_by_the_end_of_the_trial_at_9.255_eV": {"C 56": [0.0, 0.0, 4.33]}}, "run_times": ["r²SCAN relaxation in VASP (64 atoms): 868 s on 32 vCPUs (AMD EPYC).", "single point in VASP (r²SCAN), 7 runs (63 to 64 atoms): 187 to 718 s each on 32 vCPUs (AMD EPYC, Intel Xeon).", "single points of a free atom or molecule in VASP, in several spin states (r²SCAN) (1 atoms): 94 s on 16 vCPUs (AMD EPYC).", "a leg of a r²SCAN trajectory in VASP, 7 runs (64 atoms): 1,637 to 4,854 s each on 32 vCPUs (AMD EPYC, Intel Xeon).", "single points in VASP (r²SCAN, r²SCAN+rVV10, PBEsol, RPBE), 2 runs (63 to 64 atoms): 237 to 299 s each on 32 vCPUs (AMD EPYC, Intel Xeon).", "single points of a free atom or molecule in VASP, in several spin states (r²SCAN, r²SCAN+rVV10, PBEsol, RPBE) (1 atoms): 43 s on 16 vCPUs (AMD EPYC).", "r²SCAN single point in VASP, with Bader's charges by critic2 (64 atoms): 228 s on 32 vCPUs (AMD EPYC)."]}